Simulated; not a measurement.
{"formula": "Zn2Ge3O8", "space_group": "P4_332", "property": "core-level shift in X-ray photoemission", "of": {"line": "O 1s", "reference": "IrO₂, in space group 136"}, "method": {"name": "r²SCAN without spin–orbit coupling, with a core electron taken out of one atom in a supercell of 104 atoms, and the valence electrons relaxed (ΔSCF). Our own script subtracts the reference crystal's result", "program": "VASP 6.6.1, with our DFT code and pydefect 0.10.1 for a charged supercell's images", "known_error": "In our tests on 16 lines of oxides with a gap, 11 shifts were 0.4 to 1.5 eV above the measured ones, by 1.1 on average, and the others, which were Ti's and those of the narrow-gap Bi₂O₂Se, were up to 0.8 below them."}, "notes": ["The hole leaves the supercell charged. The screening part includes a correction of +0.54 eV for its periodic images, with the electrons' permittivity of 3.7 that our DFT code gives in r²SCAN.", "Counted from the valence band's top, as the known error's measurements of such crystals are too, a shift tells as much of that top as of the atom's charge. Counted from the Fermi level, as most spectra are, the line would lie higher by up to that top's real distance from the conduction band. The top is r²SCAN's, whose error differs between kinds of state, so a small shift between two crystals with unlike tops may be the functional's.", "The sites of O are numbered as the structure lists them, and a value without a site is the mean over its atoms.", "A positive shift is a higher binding energy than the reference's. The initial-state part is from the level's depth in the ground state, and the screening part is positive where the hole is screened less well than in the reference. Satellites, vibrations and surfaces are left out.", "The level's depth is from the crystal's own cell, and the screening part from two runs of the supercell with the same settings, with the hole and without. There the hole's atom is a species of its own, and the others may have softer PAW files.", "The reference was calculated at its measured structure.", "The remaining notes are on the crystal's structure and ground state.", "The gap in r²SCAN is typically 20 to 30% too narrow, by our tests."], "structure": {"cell": {"a": 8.217}, "sites": [["Zn", "8c", 0.0027, 0.0027, 0.0027], ["Ge", "12d", 0.125, 0.3714, 0.8786], ["O", "8c", 0.3877, 0.3877, 0.3877], ["O", "24e", 0.0986, 0.1394, 0.3959]], "relaxed_in": "r²SCAN", "starting_structure": "a calculated one from the Materials Project"}, "values": {"binding_energy_from_the_valence_band_top_eV": 528.65, "binding_energy_shift_eV": -1.35, "initial_state_part_eV": -3.23, "screening_part_eV": 1.88, "binding_energy_from_the_valence_band_top_by_site_eV": {"O1": 528.88, "O2": 528.57}, "binding_energy_shift_by_site_eV": {"O1": -1.12, "O2": -1.43}, "initial_state_part_by_site_eV": {"O1": -2.84, "O2": -3.37}, "screening_part_by_site_eV": {"O1": 1.72, "O2": 1.94}, "counted_from": "the valence band's top", "reference_counted_from": "the Fermi level"}, "ground_state": {"method": "r²SCAN", "program": "our DFT code", "energy_above_hull_meV_per_atom": 5, "magnetic_order": "none"}, "run_times": {"this_property": ["Our DFT code, r²SCAN DFPT permittivity and Born charges with their ground state (52 atoms, 3×3×3 k-mesh, 4×4×4 k-mesh for the field's response in a reduced basis): 2.5 min on 16 vCPUs (AMD EPYC).", "pydefect, image-charge correction: 2 s on 4 vCPUs (AMD EPYC).", "Its runs, timed or not, include those on its reference."]}}